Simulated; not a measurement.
{"formula": "Zn2In2S5", "space_group": "R3m", "property": "formation and cohesive energy", "units": {"formation energy": "eV per atom", "cohesive energy": "eV per atom"}, "notes": ["These energies are for 0 K, without zero-point motion, and without spin–orbit coupling unless their method names it.", "The starting structure is a calculated one from the Materials Project, with 9 atoms in the primitive cell.", "A method without structure_from relaxed the crystal itself. Its time sums all of its runs on this crystal, with any search of magnetic orders. A method with structure_from starts from that ground state, whose runs its time leaves out, and so does one with relaxed_again_from, which then relaxes the crystal by its own method. Runs on elements and free atoms, which many crystals share, are mostly left out too. Machines differ, so like runs' times can differ severalfold. K-points are counted before symmetry."], "calculated": {"the local density approximation": [{"method": "LDA", "program": "our DFT code", "notes": ["Its PAW files were made for PBE, and in tests two programs' LDA formation energies typically differed by 0.01 eV per atom, and by 0.02 in oxides."], "values": {"formation energy": -0.639}, "vCPU_hours": 0.061, "longest_run": "Our DFT code, LDA relaxation (9 atoms, 200 k-points, 8 steps): 13 s on 4 vCPUs (AMD EPYC)"}], "GGAs": [{"method": "BLYP", "program": "our DFT code", "values": {"formation energy": -0.635}, "vCPU_hours": 0.21, "longest_run": "Our DFT code, BLYP relaxation (9 atoms, 200 k-points, 11 steps): 21 s on 4 vCPUs (AMD EPYC)"}, {"method": "PBE", "program": "VASP 6.6.1", "values": {"formation energy": -0.603}}, {"method": "PBE", "program": "our DFT code", "values": {"formation energy": -0.609}, "vCPU_hours": 0.2, "longest_run": "Our DFT code, PBE relaxation (9 atoms, 200 k-points, 9 steps): 18 s on 4 vCPUs (AMD EPYC)"}, {"method": "PBEsol", "program": "our DFT code", "values": {"formation energy": -0.621}, "vCPU_hours": 0.063, "longest_run": "Our DFT code, PBEsol relaxation (9 atoms, 200 k-points, 7 steps): 12 s on 4 vCPUs (AMD EPYC)"}, {"method": "PBEsol", "program": "VASP 6.6.1", "values": {"formation energy": -0.618}}, {"method": "revPBE", "program": "our DFT code", "values": {"formation energy": -0.564}, "vCPU_hours": 0.47, "longest_run": "Our DFT code, revPBE single point with band energies (9 atoms, 200 k-points, bands at 438 k-points): 80 s on 16 vCPUs (Intel Xeon)"}, {"method": "RPBE", "program": "our DFT code", "values": {"formation energy": -0.564}, "vCPU_hours": 0.17, "longest_run": "Our DFT code, RPBE relaxation (9 atoms, 200 k-points, 10 steps): 21 s on 4 vCPUs (AMD EPYC)"}], "GGAs with dispersion forces": [{"method": "BEEF-vdW", "program": "VASP 6.6.1", "values": {"formation energy": -0.622}}, {"method": "optB86b-vdW", "program": "VASP 6.6.1", "values": {"formation energy": -0.645}}, {"method": "optB88-vdW", "program": "VASP 6.6.1", "values": {"formation energy": -0.673}}, {"method": "PBE+D3", "program": "our DFT code", "values": {"formation energy": -0.631}, "vCPU_hours": 0.064, "longest_run": "Our DFT code, PBE+D3 relaxation (9 atoms, 200 k-points, 7 steps): 14 s on 4 vCPUs (AMD EPYC)"}, {"method": "rev-vdW-DF2", "program": "VASP 6.6.1", "values": {"formation energy": -0.647}}, {"method": "revPBE+D3", "program": "our DFT code", "values": {"formation energy": -0.63}, "vCPU_hours": 0.068, "longest_run": "Our DFT code, revPBE+D3 relaxation (9 atoms, 200 k-points, 8 steps): 17 s on 4 vCPUs (AMD EPYC)"}, {"method": "rVV10", "program": "VASP 6.6.1", "values": {"formation energy": -0.645}}, {"method": "vdW-DF-cx", "program": "VASP 6.6.1", "values": {"formation energy": -0.631}}, {"method": "vdW-DF2", "program": "VASP 6.6.1", "values": {"formation energy": -0.679}}, {"method": "vdW-DF3-opt2", "program": "VASP 6.6.1", "values": {"formation energy": -0.648}}], "meta-GGAs": [{"method": "LAK", "program": "VASP 6.6.1", "values": {"formation energy": -0.875}}, {"method": "MS2", "program": "VASP 6.6.1", "values": {"formation energy": -0.608}}, {"method": "revTPSS", "program": "VASP 6.6.1", "notes": ["In our tests this functional took one or more elements, which it isn't run on, to energies that seem too low by over 0.1 eV per atom. A compound could do the same."], "values": {"formation energy": -0.574}}, {"method": "r²SCAN", "program": "our DFT code", "values": {"formation energy": -0.783, "cohesive energy": 3.28}, "vCPU_hours": 0.1, "longest_run": "Our DFT code, r²SCAN single point with band energies (9 atoms, 128 k-points, bands at 88 k-points): 15 s on 4 vCPUs (AMD EPYC)"}, {"method": "r²SCAN", "program": "VASP 6.6.1", "values": {"formation energy": -0.785, "cohesive energy": 3.27}}, {"method": "r²SCAN", "program": "ABINIT 10.8.3", "values": {"formation energy": -0.786}}, {"method": "r²SCAN+D3", "program": "our DFT code", "values": {"formation energy": -0.786}, "vCPU_hours": 0.096, "longest_run": "Our DFT code, r²SCAN+D3 relaxation (9 atoms, 121 k-points, 9 steps): 16 s on 4 vCPUs (AMD EPYC)"}, {"method": "r²SCAN+D4", "program": "our DFT code", "values": {"formation energy": -0.793}, "vCPU_hours": 0.091, "longest_run": "Our DFT code, r²SCAN+D4 relaxation (9 atoms, 121 k-points, 7 steps): 14 s on 4 vCPUs (AMD EPYC)"}, {"method": "r²SCAN+rVV10", "program": "our DFT code", "values": {"formation energy": -0.782, "cohesive energy": 3.45}, "vCPU_hours": 0.17, "longest_run": "Our DFT code, r²SCAN+rVV10 relaxation (9 atoms, 121 k-points, 8 steps): 13 s on 16 vCPUs (AMD EPYC)"}, {"method": "SCAN", "program": "VASP 6.6.1", "values": {"formation energy": -0.753}}], "hybrid functionals": [{"method": "B3LYP", "program": "our DFT code", "values": {"formation energy": -0.756}, "vCPU_hours": 1.7, "longest_run": "Our DFT code, B3LYP relaxation (9 atoms, 128 k-points, 7 steps): 2.4 min on 16 vCPUs (Intel Xeon)"}, {"method": "HSE06", "program": "our DFT code", "values": {"formation energy": -0.731}, "vCPU_hours": 0.63, "longest_run": "Our DFT code, HSE06 relaxation (9 atoms, 49 k-points, 6 steps): 58 s on 16 vCPUs (AMD EPYC)"}, {"method": "HSE06", "program": "VASP 6.6.1", "values": {"formation energy": -0.724}}, {"method": "HSE06+D3", "program": "our DFT code", "values": {"formation energy": -0.75}, "vCPU_hours": 0.47, "longest_run": "Our DFT code, HSE06+D3 relaxation (9 atoms, 49 k-points, 8 steps): 37 s on 16 vCPUs (AMD EPYC)"}, {"method": "HSEsol", "program": "our DFT code", "values": {"formation energy": -0.744}, "vCPU_hours": 1.6, "longest_run": "Our DFT code, HSEsol relaxation (9 atoms, 49 k-points, 9 steps): 4.8 min on 16 vCPUs (Intel Xeon)"}, {"method": "PBE0", "program": "our DFT code", "values": {"formation energy": -0.745}, "vCPU_hours": 0.56, "longest_run": "Our DFT code, PBE0 relaxation (9 atoms, 49 k-points, 7 steps): 44 s on 16 vCPUs (AMD EPYC)"}, {"method": "r²SCAN0", "program": "our DFT code", "values": {"formation energy": -0.861}, "vCPU_hours": 0.53, "longest_run": "Our DFT code, r²SCAN0 relaxation (9 atoms, 49 k-points, 8 steps): 43 s on 16 vCPUs (AMD EPYC)"}, {"method": "r²SCANh", "program": "our DFT code", "values": {"formation energy": -0.815}, "vCPU_hours": 0.47, "longest_run": "Our DFT code, r²SCANh relaxation (9 atoms, 49 k-points, 7 steps): 39 s on 16 vCPUs (AMD EPYC)"}]}, "without_a_value": [{"methods": ["AM05 in VASP"], "why": "It ran, and gave no value of this that we count. Its report says: Elemental S couldn't be calculated in AM05, so there is no formation energy."}, {"methods": ["r²SCAN-L in VASP"], "why": "Our set-up doesn't run it."}, {"methods": ["OFR2 in VASP"], "why": "Our set-up doesn't run it."}], "notes_on_the_results": {"notes_on_several_methods": [{"methods": ["PBE+D3", "revPBE+D3", "rVV10", "r²SCAN+D3", "r²SCAN+D4", "HSE06+D3"], "note": "Its formation energy is from hcp Zn (space group P6_3/mmc), fcc In (space group Fm-3m, not its usual form) and orthorhombic S₈ (space group Fddd)."}]}}